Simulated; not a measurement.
{"film": "amorphous In–Ga oxide (In:Ga = 2:1)", "defect": "an oxygen vacancy", "method": "Plane-wave PAW DFT in VASP 6.6.1, with the potentials In_d, Ga_d_GW, Zn, O and H, at 450 eV, in a periodic amorphous cell of about 72 metal atoms, made self-consistent at the one k-point (¼, ¼, ¼). Each run begins with a rough one in PBEsol, which in a charged cell gives a BRMIX warning, as it starts from neutral atoms. Every run is a single point at a structure that r²SCAN relaxed in our DFT code, in a cell that a learned potential had quenched. A defect's structure is a minimum from a search about one site. It needn't be the lowest there, nor its charge the stable one. The cell has one defect for about 100 O, and a uniform background cancels any charge. Its O are matched to the perfect film's by the least movement, which also names any vacant site, and a distance from the defect is from the nearest of that site and its H. The O K edge is the absorption of X-rays by one O's 1s electron, in the dipole approximation, as the mean of three polarisations. The cell is made self-consistent, without spin, with a whole 1s electron or half of one taken from that O and from the cell, in the meta-GGA r²SCAN or LAK. With that density held, the empty levels are found at four special k-points. A line's energy is its level, plus the cost in total energy of the whole hole in the same functional, plus one constant for each method, which puts crystalline ZnO's highest peak at 537.6 eV, the median of seven published spectra, which span 1.1 eV. Lines are Gaussians, 1 eV wide at half height, and there are no vibrations or excitations of a second electron. Everything is for 528 to 548 eV. The edge is where the cross-section first reaches 0.25 Mb, the mean energy is weighted by it, and a peak is a maximum that stands out by 3% of the highest. An initial-state shift is the depth of r²SCAN's 1s level with no hole, less the mean in the perfect cell. For that, the levels of the half of the atoms that lie furthest from the defect are aligned with the perfect cell's. The O is the hydroxyl's, or at a vacancy the one within 4 Å whose level the vacancy changes most, up or down. It's compared with the O at the same site of the perfect film. A film's spectrum would be the mean over all its O. The initial-state shifts aren't corrected for the charged defect's periodic images or background. In, Ga and Zn count as bonded to O within 2.65, 2.35 and 2.5 Å, and to H within 2.45, 2.2 and 2.25, and H to O within 1.3.", "film's_making": "The film is modelled by 8 cubic, periodic and stoichiometric cells of 180 atoms, with no surface and no hydrogen of their own. A learned potential cooled each from a melt, at 10 K/ps from 1,900 to 700 K, at no pressure. r²SCAN relaxed the cells to zero pressure, though a cube keeps a shear stress of about 1 GPa, and aged them: it put a vacancy (neutral, and +2) or a proton at each O, or a hydride beside each metal atom, relaxed, undid that and relaxed again, and kept any form that was over 0.04 eV lower with no O–O or metal–metal bond. A wider search can still find lower ones. A sputtered or ALD film isn't made so, and its structure may differ.", "known_errors": "At three sites in r²SCAN with a whole hole, a 3×3×3 mesh in place of the four k-points changed the cross-section by 1% on average, and moved the edge and peaks by at most 0.1 eV, though a faint peak can come or go. No larger cell was tried, and no second code has repeated a spectrum.", "lab_check": "Six measured peaks of crystalline β-Ga₂O₃, In₂O₃ and Mg(OH)₂ were compared with our nearest ones. On the scale that we had fixed beforehand, from the highest peaks of ZnO and MgO, r²SCAN's with a whole hole were 1.0 eV off on average, or 30% of the peaks' spacing, which misses our bar of 15%. That matched different peaks of MgO, so after seeing the spectra we set the scale here on ZnO alone. On it the miss is 0.5 eV (15%) with a whole hole in either functional, which is no fresh test. Half a hole does as well on the oxides, but gives no separate first peak in the hydroxide. The heights weren't checked, and we found no measured spectrum of a film like these or of a defect.", "series": "O K edges: oxygen vacancies in amorphous In–Ga oxide (In:Ga = 2:1)", "cell": {"name": "cell 2, site 149", "atoms_with_no_defect": "In48 Ga24 O108", "side_Å": 13.15, "film's_density_g/cm³": 6.44}, "charge": "+2", "metals_about_the_vacant_site_in_the_perfect_film": "In3Ga", "atoms_within_4_Å_of_the_defect_or_described_below,_by_their_numbers_in_this_cell,_xyz_in_Å": "the vacant site: 0.00 0.00 0.00; O 84: 0.14 1.34 1.30; Ga 68: 1.80 0.41 0.98; In 7: -1.16 -0.34 1.79; O 95: -0.47 1.11 -1.91; In 32: 0.04 2.53 -0.42; In 10: -0.09 -0.84 -2.47; O 100: 2.35 -1.18 0.23; O 82: 0.93 -0.86 2.32; O 73: 2.19 1.81 -0.40; O 143: -2.95 -0.26 0.72; O 142: 1.96 -0.60 -2.48; Ga 70: 1.55 -2.48 1.57; O 75: -2.08 -1.57 -2.12; O 161: -2.19 2.58 0.41; O 170: 0.58 -3.36 0.25; O 114: -1.61 -2.50 1.88; O 105: 2.93 1.16 2.27; Ga 57: 3.25 -1.62 -1.41; In 30: 2.91 1.31 -2.36", "O": "atom 84", "is": "the most changed O within 4 Å", "neighbours_(and_how_many_O_each_metal_has)": "Ga at 1.93 Å (5 O), In at 2.11 Å (6 O), In at 2.18 Å (5 O)", "from_the_defect_Å": 1.87, "in_the_perfect_film": "Ga at 2.13 Å (6 O), In at 2.14 Å (6 O), In at 2.18 Å (7 O), In at 2.23 Å (6 O)", "moved_from_there_Å": 0.8, "initial-state_shift_in_r²SCAN_eV": 0.62, "of_which_the_change_from_the_perfect_film_eV": 0.81, "absorption_in_the_perfect_film": {"cross-section_in_Mb_at_every_0.5_eV_from_528_eV": {"r²SCAN, whole hole": "0.00 0.00 0.00 0.00 0.01 0.03 0.08 0.18 0.34 0.57 0.88 1.02 0.93 0.82 0.69 0.57 0.51 0.49 0.49 0.59 0.78 0.91 0.87 0.81 0.84 0.83 0.78 0.66 0.49 0.36 0.30 0.29 0.30 0.31 0.29 0.26 0.25 0.24 0.25 0.26 0.29", "r²SCAN, half a hole": "0.00 0.00 0.00 0.01 0.03 0.07 0.14 0.24 0.37 0.60 0.87 1.04 1.01 0.87 0.74 0.65 0.58 0.52 0.55 0.68 0.84 0.94 0.95 1.01 1.09 1.15 1.11 0.91 0.66 0.47 0.39 0.37 0.37 0.36 0.33 0.31 0.30 0.29 0.30 0.32 0.33", "LAK, whole hole": "0.00 0.00 0.00 0.00 0.01 0.03 0.08 0.19 0.34 0.56 0.85 0.97 0.90 0.81 0.69 0.57 0.51 0.48 0.47 0.55 0.72 0.86 0.84 0.77 0.81 0.80 0.76 0.66 0.49 0.37 0.31 0.29 0.30 0.30 0.28 0.25 0.24 0.24 0.25 0.27 0.29"}, "peaks_in_eV_(and_Mb)": {"r²SCAN, whole hole": "533.4 (1.02), 538.6 (0.91), 540.1 (0.84)", "r²SCAN, half a hole": "533.7 (1.05), 540.6 (1.15)", "LAK, whole hole": "533.5 (0.97), 538.6 (0.87), 540.2 (0.81)"}, "edge_eV": {"r²SCAN, whole hole": 531.73, "r²SCAN, half a hole": 531.54, "LAK, whole hole": 531.73}, "mean_energy_eV": {"r²SCAN, whole hole": 538.37, "r²SCAN, half a hole": 538.6, "LAK, whole hole": 538.39}}, "absorption_with_the_defect": {"cross-section_in_Mb_at_every_0.5_eV_from_528_eV": {"r²SCAN, whole hole": "0.00 0.00 0.00 0.00 0.00 0.02 0.07 0.21 0.48 0.75 0.95 1.06 1.08 1.03 0.81 0.55 0.43 0.41 0.45 0.50 0.56 0.62 0.70 0.70 0.62 0.53 0.47 0.47 0.48 0.42 0.34 0.29 0.29 0.31 0.34 0.40 0.41 0.39 0.38 0.38 0.37", "r²SCAN, half a hole": "0.00 0.00 0.00 0.00 0.01 0.04 0.12 0.28 0.50 0.79 1.01 1.02 1.09 1.22 1.02 0.74 0.59 0.51 0.52 0.59 0.66 0.76 0.85 0.83 0.70 0.61 0.62 0.66 0.61 0.49 0.39 0.35 0.35 0.37 0.42 0.45 0.44 0.42 0.42 0.41 0.42", "LAK, whole hole": "0.00 0.00 0.00 0.00 0.00 0.03 0.09 0.24 0.52 0.74 0.91 1.00 1.03 1.01 0.81 0.55 0.42 0.39 0.42 0.47 0.52 0.58 0.66 0.67 0.60 0.51 0.46 0.45 0.46 0.42 0.34 0.30 0.29 0.31 0.33 0.39 0.42 0.40 0.38 0.37 0.37"}, "peaks_in_eV_(and_Mb)": {"r²SCAN, whole hole": "534.0 (1.08), 539.3 (0.71), 545.9 (0.42)", "r²SCAN, half a hole": "534.5 (1.22), 539.2 (0.86), 541.5 (0.66), 545.5 (0.45)", "LAK, whole hole": "534.1 (1.04), 539.3 (0.68), 545.9 (0.42)"}, "edge_eV": {"r²SCAN, whole hole": 531.59, "r²SCAN, half a hole": 531.43, "LAK, whole hole": 531.51}, "mean_energy_eV": {"r²SCAN, whole hole": 538.4, "r²SCAN, half a hole": 538.45, "LAK, whole hole": 538.39}}, "change_from_the_perfect_film_eV": {"edge": {"r²SCAN, whole hole": -0.14, "r²SCAN, half a hole": -0.11, "LAK, whole hole": -0.22}, "mean energy": {"r²SCAN, whole hole": 0.03, "r²SCAN, half a hole": -0.15, "LAK, whole hole": 0.0}}, "run_times": ["r²SCAN ground state, with core levels and field gradients, in VASP, 2 runs (179 to 180 atoms): 751 to 943 s each on 16 vCPUs (AMD EPYC).", "r²SCAN single point with a core hole, and its absorption at that density, in VASP, 2 runs (179 to 180 atoms): 2,453 to 2,541 s each on 16 vCPUs (AMD EPYC).", "r²SCAN single point with half a core hole, and its absorption at that density, in VASP, 2 runs (179 to 180 atoms): 2,375 to 2,947 s each on 16 vCPUs (AMD EPYC, Intel Xeon).", "LAK single point with a core hole, and its absorption at that density, in VASP, 2 runs (179 to 180 atoms): 2,799 to 3,110 s each on 16 vCPUs (Intel Xeon).", "LAK ground state, with core levels and field gradients, in VASP, 2 runs (179 to 180 atoms): 886 to 890 s each on 16 vCPUs (Intel Xeon)."]}